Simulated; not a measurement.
{"formula": "Sr2Ti2Sb2OF2", "space_group": "I4/mmm", "property": "magnetic moments under pressure", "method": {"name": "r²SCAN, from cells of slightly less and more volume with the shape and atoms relaxed, at 0 K", "program": "dft", "known_error": "In our tests of r²SCAN on three strongly magnetic metals, the net moment's fall with pressure was within 12% of the measured one in two of them, but three times too small in YFe₂, and in 29 crystals whose d ln m/d ln V was 1 or more, another meta-GGA found no magnetic order in half, and typically differed by a factor of two in the rest."}, "notes": ["The values leave out spin–orbit coupling.", "The remaining notes are on the crystal's structure and ground state.", "Without a U, r²SCAN can turn an insulating oxide or halide with moments into a metal.", "r²SCAN can give a metal moments that are too large, or that the real one lacks, and can choose the wrong order."], "caution": "The crystal's structure or ground state is in some doubt; see the notes after the results.", "structure": {"cell": {"a": 4.118, "c": 20.983}, "sites": [["Sr", "4e", 0, 0, 0.1838], ["Ti", "4c", 0, 0.5, 0], ["Sb", "4e", 0, 0, 0.4041], ["O", "2a", 0, 0, 0], ["F", "4d", 0, 0.5, 0.25]], "relaxed_in": "r²SCAN", "starting_structure": "a calculated one from the Materials Project"}, "values": {"log_moment_slope_with_log_volume": 1.41, "hydrostatic_bulk_modulus_GPa": 68.2}, "ground_state": {"method": "r²SCAN", "program": "dft", "energy_above_hull_meV_per_atom": 0, "magnetic_order": "antiferromagnetic"}, "notes_on_the_results": {"notes": ["With 2% less and more volume (steps of 0.02 in ln V), and the shape and atoms relaxed, in the same magnetic order, the pressure changes by +1.42 and −1.31 GPa, which is a bulk modulus of 68.2 GPa. Each 1% of volume changes a by 0.20% and c by 0.59%.", "The integral of the spin density's size, which is 0.18 μB per atom, changes by −2.85% when squeezed and by +2.80% when stretched, so d ln m/d ln V is 1.41.", "The remaining notes are on the crystal's structure and ground state.", "In its magnetic order, a distortion strains the crystal by up to 0.6% and shifts atoms by up to 0.05 Å, which is averaged out in the structure that is given."]}, "run_times": {"this_property": ["r²SCAN relaxation in a fixed cell, 7 runs (18 atoms, 240 k-points, spin-polarised): from 63 s (3 steps) to 1.9 min (5 steps) on 16 vCPUs (AMD EPYC), summing to 9.7 min."]}}